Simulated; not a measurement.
{"formula": "BaIn2O4", "space_group": "P2_1/c", "property": "vacancy", "of": {"defect": "In vacancy", "site": ["In", "4e", 0.4445, 0.2462, 0.4462], "charge": 0}, "method": {"name": "r²SCAN supercell, relaxed in a fixed cell", "program": "dft", "known_error": "In 25 pure metals the vacancy's energy was 0.3 eV from the measured one on average and up to 1.1 eV off, and five vacancies other than O's in compounds with a gap were 0.2 to 1.1 eV too low; no alloy or metallic compound was checked, and of magnetic compounds only two oxides, whose O vacancies were 0.3 and 0.9 eV too high."}, "notes": ["Those differ slightly, which adds to the error of any difference between the runs, and can by itself fail a check.", "It is in a supercell of 112 atoms that repeats every 11.7 Å.", "In the compound the chemical potential of In is at most its element's, and wherever it is lower, the vacancy costs less by as much.", "Only the neutral defect was calculated, though in a crystal with a gap a charged one may cost less.", "An element's sites are numbered in the order in which the structure lists them.", "The remaining notes are on the crystal's structure and ground state.", "The gap of an oxide of Zn, Cd, In or tetravalent Sn in r²SCAN is often half the real one."], "caution": "The crystal's structure or ground state is in some doubt; see the notes after the results.", "values": {"formation_energy_with_its_atom_put_in_its_element_eV": 6.49, "the_same_with_no_atom_moved_eV": 9.25, "element_as": "tetragonal In (space group I4/mmm)", "change_of_net_moment_muB": 1.0}, "structure": {"cell": {"a": 10.424, "b": 5.847, "c": 14.478, "beta": 110.06}, "sites": [["Ba", "4e", 0.0799, 0.2438, 0.4384], ["Ba", "4e", 0.2461, 0.7436, 0.3092], ["In", "4e", 0.0821, 0.2433, 0.1864], ["In", "4e", 0.2729, 0.7496, 0.5701], ["In", "4e", 0.3784, 0.2457, 0.6929], ["In", "4e", 0.4445, 0.2462, 0.4462], ["O", "4e", 0.0089, 0.0175, 0.2677], ["O", "4e", 0.0914, 0.6948, 0.4463], ["O", "4e", 0.1881, 0.0419, 0.6149], ["O", "4e", 0.2155, 0.5069, 0.6543], ["O", "4e", 0.2833, 0.2025, 0.8168], ["O", "4e", 0.367, 0.5755, 0.9803], ["O", "4e", 0.419, 0.0523, 0.065], ["O", "4e", 0.4614, 0.5958, 0.1917]], "relaxed_in": "r²SCAN", "starting_structure": "a calculated one from the Materials Project"}, "ground_state": {"method": "r²SCAN", "program": "dft", "energy_above_hull_meV_per_atom": 20, "magnetic_order": "none"}, "notes_on_the_results": {"notes": ["Of the sites that DFT relaxed, the cheapest is In4.", "Relaxing moves the nearest atoms: 5 O by between 0.49 Å inwards and 0.51 Å outwards. That counts only the distance from the site, and the whole move is up to 2.38 Å. The distances that shorten by 0.4 Å or more, to under 3.6 Å, are 1 Ba–O from 3.40 to 2.70 Å, 1 Ba–O from 3.20 to 2.80 Å, 1 O–O from 3.49 to 1.33 Å, 1 In–O from 4.55 to 2.81 Å, 1 In–O from 4.50 to 3.00 Å, 1 In–O from 5.20 to 3.21 Å and 3 more, which may include new bonds.", "The crystal's gap in r²SCAN is 1.86 eV, and the vacancy leaves 1.0 empty states in it, about 1.1 eV above the valence band.", "A learned potential (PET-OMat) gave DFT its first guesses. It also pushed the atoms around this vacancy to look for other minima, and found seven low ones. One of those led DFT to the form that counts. Such a search can miss a still lower one. 12 further starting structures for DFT, on three of the sites, had a new bond between two of the vacancy's anions. Those gave no clearly lower form. Also relaxed: In4 from another pushed guess, 0.14 eV higher (its largest move is O's 1.00 Å, its shortest new contact is O–O at 1.33 Å and its highest filled level lies about 0.4 eV above the valence band); In2 from a pushed guess, 0.33 eV higher (its largest move is O's 1.40 Å and its shortest new contact is O–O at 1.33 Å); In2 from another pushed guess, 0.46 eV higher (its largest move is O's 1.35 Å and its shortest new contact is O–O at 1.33 Å); In4 from another pushed guess, 0.59 eV higher; In3 from a pushed guess, 0.62 eV higher; In4 from another pushed guess, 0.92 eV higher; In1 from a pushed guess, 0.96 eV higher; In4 from another pushed guess, 0.99 eV higher; In1 from another pushed guess, 1.09 eV higher; In4 from its first guess, 1.15 eV higher; In4 from another pushed guess, 1.27 eV higher; In3 from a starting structure with bonded anions, 1.30 eV higher; and 13 more.", "The remaining notes are on the crystal's structure and ground state.", "The crystal lies 20 meV per atom above another structure of this formula, one from OQMD in space group P2_1/m."]}, "run_times": {"this_property": ["The learned potential PET-OMat, relaxations of a supercell with a vacancy (111 atoms, 4 defect positions): 3.9 min on 16 vCPUs (Intel Xeon).", "r²SCAN relaxation in a fixed cell, 69 runs (4 k-points): from 53 s (111 atoms, 6 steps) to 6.5 min (111 atoms, spin-polarised, 15 steps) on 16 vCPUs (AMD EPYC), summing to 3.2 h.", "r²SCAN single point, 79 runs: from 25 s (56 atoms, 30 k-points) to 4.0 min (111 atoms, 15 k-points, spin-polarised) on 16 vCPUs (AMD EPYC), summing to 1.8 h.", "r²SCAN single point (56 atoms, 8 k-points): 46 s on 4 vCPUs (AMD EPYC).", "r²SCAN single point, 2 runs (111 atoms, 4 k-points, spin-polarised): 4.8 to 4.9 min each on 16 vCPUs (AMD EPYC).", "Together these used 83 vCPU-hours.", "Its runs, timed or not, include those on the perfect crystal, but not any shared ones behind its element's energy."]}}